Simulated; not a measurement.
{"material": "amorphous Hf₀.₉Si₀.₁O₂ on InAs", "family": "amorphous insulators on silicon, germanium and other cubic channels", "design": {"channel": "InAs", "host": "Hf", "guest": "Si", "share": 0.1, "nitrogen": 0}, "what": "one periodic stack of amorphous Hf₀.₉Si₀.₁O₂ and InAs(001), with two interfaces", "formula": "Hf45In48As40O112Si5", "method": "A stack is periodic, with two abrupt interfaces on InAs(001), and has no native oxide, interlayer, hydrogen or fixed charge. Both of the channel's faces end in In. The insulator has just enough extra anions to take the electrons of the faces' cut bonds. The insulator was melted and quenched between the faces by the learned potential PET-MAD, with every mass set to 25 u, under restraints that keep the channel whole, its back bonds free of anions, the anions apart and the film unpolarised. Then r²SCAN relaxed it for up to about eight steps at one k-point, with the channel's inner planes held, and lined up the two sides by the potentials at their atoms. The insulator's edges are medians over 6 cells of the glass alone, which PET-MAD quenched and r²SCAN relaxed. They are from PBE0 with 1/ε∞ of exact exchange, in one snapshot of PET-MAD's zero-point and 300 K vibrations. The channel's edges are HSE06's at r²SCAN's lattice, with the valence edge raised as spin–orbit coupling raises r²SCAN's. The code is our DFT code, but for the channel's lattice and spin–orbit shift and the glass's ε∞, which are VASP's.", "check_against_measurements": {"summary": "This method failed its check, against internal photoemission from one group on 12 channels and photoemission from seven groups on silicon. Between channels, a change in the insulator's conduction edge over the channel's valence edge was 0.68 eV off (root mean square), where 0.5 was allowed and predicting no change gives 0.70. A change of insulator was 0.69 eV off for electrons, against 0.64, and 0.87 for holes, against 0.92. Without silica, both were about twice as far off as predicting no change. Against internal photoemission, the conduction edges of insulators other than silica lay 0.5 eV too low on silicon, on average, and 0.5 eV too high on germanium. Barriers for holes were 0.7 eV too high on average, and Al₂O₃'s and HfO₂'s on silicon 0.9 to 2.3 eV too high. Nine of the alloy channels weren't compared, SiGe among them. The channel's gap, which the barrier for electrons subtracts, is unchecked, as are the density, the permittivity and the bonds.", "properties": {}}, "caveats": ["The potential feels no long-range field, and it sets where the ions near the interface end up, and so the interface's dipole. Melting eight pairs again in r²SCAN moved their mean barriers by up to 0.7 eV, and the standard errors leave that out.", "A stack has a gap if r²SCAN gives it over 0.3 eV at its one k-point. The others are averaged in, and the mean is unsound if they are the majority.", "By our own rule, a cell is partly crystallised if its cations' strongest Bragg peak is over half a perfect crystal's. Glassy ones have 0.15 to 0.4 of it, and some lie between.", "The hybrid's gaps of these glasses can miss those of real films by about 2 eV either way. Silica's is 9.9 eV against a measured 8.9 (Afanas'ev and Stesmans, 2000)."], "this_stack": {"electron_barrier_ev": 3.516, "hole_barrier_ev": 2.726, "r2scan_gap_at_one_k_point_ev": 1.284}, "mean_of_all_stacks": {"electron_barrier_ev": 3.641, "hole_barrier_ev": 2.602, "percent_with_a_gap": 100.0}, "partly_crystallised": false, "strongest_bragg_peak_of_the_cations": 0.213, "mean_atom_of_the_channel_faces": {"bonds_to_insulator_anions": 2.312, "bonds_to_insulator_cations": 0.25, "bonds_along_the_face": 0.0, "share_with_under_four_bonds": 0.062}, "largest_force_left_ev_angstrom": 0.275, "quench_ps": 14.1, "structure_from_learned_potential": {"lattice_angstrom": [[12.219, 0.0, 0.0], [0.0, 12.219, 0.0], [0.0, 0.0, 32.007]], "sites_fractional": [["In", 0.0235, 0.0137, 0.4694], ["In", 0.2479, 0.2433, 0.496], ["In", 0.9811, 0.4973, 0.4817], ["In", 0.2435, 0.7726, 0.4793], ["In", 0.5302, 0.0142, 0.4688], ["In", 0.7439, 0.2575, 0.4775], ["In", 0.472, 0.4651, 0.4661], ["In", 0.7552, 0.7487, 0.4776], ["As", 0.1322, 0.3753, 0.4388], ["As", 0.3712, 0.1305, 0.4354], ["As", 0.1314, 0.8779, 0.4221], ["As", 0.3642, 0.6301, 0.4342], ["As", 0.6237, 0.3667, 0.4233], ["As", 0.8744, 0.1296, 0.4317], ["As", 0.6357, 0.868, 0.4261], ["As", 0.8675, 0.6174, 0.4283], ["In", 0.0059, 0.2579, 0.3851], ["In", 0.2594, 0.0089, 0.381], ["In", 0.9961, 0.7463, 0.3821], ["In", 0.2423, 0.4979, 0.384], ["In", 0.4925, 0.2418, 0.3807], ["In", 0.7573, 0.004, 0.3809], ["In", 0.4967, 0.7463, 0.3823], ["In", 0.7478, 0.4965, 0.3794], ["As", 0.125, 0.125, 0.334], ["As", 0.375, 0.375, 0.334], ["As", 0.125, 0.625, 0.334], ["As", 0.375, 0.875, 0.334], ["As", 0.625, 0.125, 0.334], ["As", 0.875, 0.375, 0.334], ["As", 0.625, 0.625, 0.334], ["As", 0.875, 0.875, 0.334], ["In", 0.0, 0.0, 0.2863], ["In", 0.25, 0.25, 0.2863], ["In", 0.0, 0.5, 0.2863], ["In", 0.25, 0.75, 0.2863], ["In", 0.5, 0.0, 0.2863], ["In", 0.75, 0.25, 0.2863], ["In", 0.5, 0.5, 0.2863], ["In", 0.75, 0.75, 0.2863], ["As", 0.125, 0.375, 0.2386], ["As", 0.375, 0.125, 0.2386], ["As", 0.125, 0.875, 0.2386], ["As", 0.375, 0.625, 0.2386], ["As", 0.625, 0.375, 0.2386], ["As", 0.875, 0.125, 0.2386], ["As", 0.625, 0.875, 0.2386], ["As", 0.875, 0.625, 0.2386], ["In", 0.0, 0.25, 0.1909], ["In", 0.25, 0.0, 0.1909], ["In", 0.0, 0.75, 0.1909], ["In", 0.25, 0.5, 0.1909], ["In", 0.5, 0.25, 0.1909], ["In", 0.75, 0.0, 0.1909], ["In", 0.5, 0.75, 0.1909], ["In", 0.75, 0.5, 0.1909], ["As", 0.125, 0.125, 0.1432], ["As", 0.375, 0.375, 0.1432], ["As", 0.125, 0.625, 0.1432], ["As", 0.375, 0.875, 0.1432], ["As", 0.625, 0.125, 0.1432], ["As", 0.875, 0.375, 0.1432], ["As", 0.625, 0.625, 0.1432], ["As", 0.875, 0.875, 0.1432], ["In", 0.0028, 0.9964, 0.0946], ["In", 0.2574, 0.2457, 0.0984], ["In", 0.9931, 0.5067, 0.0956], ["In", 0.2456, 0.7618, 0.0939], ["In", 0.5027, 0.9975, 0.0931], ["In", 0.7533, 0.2466, 0.0963], ["In", 0.499, 0.5011, 0.098], ["In", 0.7443, 0.7544, 0.0925], ["As", 0.1301, 0.3741, 0.056], ["As", 0.3855, 0.1377, 0.0463], ["As", 0.1403, 0.898, 0.0409], ["As", 0.3849, 0.6356, 0.0511], ["As", 0.6331, 0.3868, 0.0511], ["As", 0.8628, 0.1087, 0.048], ["As", 0.6232, 0.8805, 0.0386], ["As", 0.8721, 0.6301, 0.0453], ["In", 0.0182, 0.2263, 0.017], ["In", 0.2498, 0.0566, 0.9905], ["In", 0.0032, 0.7654, 0.003], ["In", 0.2403, 0.5182, 0.0139], ["In", 0.5212, 0.2633, 0.0014], ["In", 0.7631, 0.9834, 0.9852], ["In", 0.5126, 0.7295, 0.9948], ["In", 0.7402, 0.5128, 0.996], ["O", 0.0605, 0.4494, 0.729], ["O", 0.915, 0.5645, 0.7644], ["O", 0.8143, 0.8434, 0.6171], ["O", 0.8138, 0.0025, 0.549], ["Hf", 0.0241, 0.4702, 0.7987], ["Hf", 0.1302, 0.722, 0.8386], ["O", 0.5539, 0.0949, 0.8721], ["O", 0.1148, 0.575, 0.6669], ["Hf", 0.0062, 0.9598, 0.8286], ["O", 0.7109, 0.7007, 0.5375], ["O", 0.2893, 0.9172, 0.6008], ["O", 0.6198, 0.0349, 0.7677], ["O", 0.06, 0.8173, 0.7907], ["O", 0.9478, 0.2422, 0.8857], ["O", 0.2292, 0.2845, 0.7191], ["O", 0.3915, 0.4459, 0.704], ["O", 0.6868, 0.919, 0.8339], ["O", 0.4823, 0.4923, 0.5905], ["O", 0.7379, 0.2966, 0.8783], ["O", 0.3851, 0.067, 0.6564], ["O", 0.7513, 0.119, 0.9399], ["O", 0.9619, 0.3109, 0.7792], ["Hf", 0.244, 0.2747, 0.5947], ["Hf", 0.2652, 0.0381, 0.7997], ["Hf", 0.059, 0.0901, 0.6575], ["O", 0.9369, 0.521, 0.9219], ["Hf", 0.5075, 0.5538, 0.7184], ["O", 0.4993, 0.0438, 0.5829], ["Hf", 0.9208, 0.9426, 0.5866], ["O", 0.0008, 0.2024, 0.7051], ["O", 0.2007, 0.2013, 0.7986], ["Hf", 0.786, 0.0353, 0.7787], ["O", 0.2959, 0.7278, 0.8181], ["O", 0.4365, 0.3215, 0.8711], ["O", 0.9029, 0.8927, 0.9726], ["O", 0.3256, 0.5079, 0.8526], ["Hf", 0.5134, 0.1461, 0.6331], ["O", 0.4868, 0.67, 0.6756], ["O", 0.4607, 0.7189, 0.9316], ["O", 0.5793, 0.8172, 0.7744], ["O", 0.7225, 0.5208, 0.5914], ["O", 0.6368, 0.1275, 0.5021], ["O", 0.2508, 0.584, 0.7259], ["Hf", 0.2812, 0.3221, 0.8398], ["O", 0.0184, 0.828, 0.8686], ["Hf", 0.5893, 0.9298, 0.72], ["O", 0.8954, 0.0532, 0.639], ["O", 0.4753, 0.8469, 0.63], ["O", 0.4335, 0.8793, 0.7156], ["O", 0.7644, 0.9542, 0.7117], ["O", 0.7469, 0.1294, 0.8287], ["O", 0.5182, 0.2613, 0.9388], ["O", 0.7207, 0.9066, 0.9252], ["Hf", 0.3876, 0.2703, 0.7373], ["O", 0.3554, 0.065, 0.942], ["O", 0.9523, 0.2907, 0.9638], ["Hf", 0.7141, 0.0262, 0.8826], ["O", 0.0458, 0.9199, 0.5294], ["O", 0.6011, 0.4574, 0.7518], ["O", 0.1614, 0.9903, 0.8429], ["Hf", 0.5709, 0.6216, 0.5624], ["O", 0.7499, 0.2629, 0.678], ["O", 0.8802, 0.9039, 0.7866], ["O", 0.1452, 0.0967, 0.502], ["O", 0.5953, 0.0604, 0.6811], ["O", 0.1479, 0.5862, 0.8003], ["O", 0.189, 0.6603, 0.8934], ["Hf", 0.2082, 0.4351, 0.6959], ["Hf", 0.8596, 0.3032, 0.7255], ["O", 0.5382, 0.2575, 0.7783], ["O", 0.4371, 0.6424, 0.7663], ["Hf", 0.857, 0.2635, 0.8327], ["O", 0.6494, 0.8086, 0.6814], ["O", 0.2894, 0.5405, 0.9527], ["O", 0.997, 0.7248, 0.9396], ["O", 0.8499, 0.3502, 0.6062], ["Hf", 0.8199, 0.6727, 0.5888], ["Hf", 0.0892, 0.5792, 0.936], ["O", 0.4211, 0.9541, 0.8102], ["O", 0.1, 0.7095, 0.5076], ["O", 0.7573, 0.7208, 0.8095], ["Hf", 0.8894, 0.8357, 0.9126], ["O", 0.0634, 0.7062, 0.7242], ["Si", 0.6495, 0.797, 0.8184], ["Hf", 0.4318, 0.8848, 0.5659], ["Hf", 0.8182, 0.4176, 0.554], ["O", 0.4551, 0.7274, 0.5537], ["O", 0.8149, 0.1424, 0.7336], ["O", 0.8797, 0.3627, 0.499], ["O", 0.947, 0.7738, 0.5659], ["O", 0.715, 0.3808, 0.9559], ["O", 0.682, 0.1109, 0.6125], ["O", 0.3036, 0.8951, 0.5215], ["O", 0.5685, 0.5059, 0.518], ["Hf", 0.1937, 0.0014, 0.5541], ["O", 0.9803, 0.8967, 0.6901], ["O", 0.0984, 0.0249, 0.7628], ["O", 0.1299, 0.3851, 0.8368], ["Hf", 0.3272, 0.9236, 0.6628], ["Hf", 0.5857, 0.3851, 0.8904], ["O", 0.6475, 0.6405, 0.9704], ["O", 0.3391, 0.3929, 0.7826], ["O", 0.4665, 0.2597, 0.6816], ["Hf", 0.31, 0.5602, 0.794], ["Si", 0.1712, 0.6641, 0.6985], ["O", 0.2427, 0.24, 0.8954], ["O", 0.9471, 0.1194, 0.806], ["O", 0.364, 0.1435, 0.8389], ["Hf", 0.7267, 0.4039, 0.6435], ["O", 0.8434, 0.4464, 0.6916], ["O", 0.0736, 0.0069, 0.6005], ["Hf", 0.9493, 0.5752, 0.7018], ["O", 0.9011, 0.5609, 0.5464], ["Hf", 0.8357, 0.8249, 0.6795], ["O", 0.1228, 0.4172, 0.9353], ["Hf", 0.0917, 0.2709, 0.9203], ["Si", 0.0027, 0.7922, 0.5195], ["Hf", 0.0684, 0.1858, 0.7638], ["O", 0.2762, 0.1348, 0.5625], ["O", 0.9747, 0.635, 0.8357], ["O", 0.3868, 0.1193, 0.7592], ["O", 0.1073, 0.6137, 0.9963], ["O", 0.2247, 0.7812, 0.6866], ["Hf", 0.3558, 0.6018, 0.9051], ["O", 0.7887, 0.7109, 0.8971], ["Si", 0.6247, 0.3617, 0.7848], ["Hf", 0.3997, 0.8146, 0.7773], ["O", 0.2603, 0.8949, 0.762], ["Hf", 0.8542, 0.5629, 0.8746], ["O", 0.9093, 0.818, 0.4855], ["O", 0.5059, 0.5264, 0.9063], ["O", 0.4168, 0.2756, 0.5968], ["Hf", 0.6194, 0.6586, 0.9066], ["O", 0.6365, 0.7005, 0.6138], ["O", 0.7007, 0.5223, 0.8892], ["O", 0.4202, 0.3364, 0.5072], ["Hf", 0.8149, 0.2681, 0.9326], ["O", 0.6053, 0.4087, 0.8302], ["O", 0.1284, 0.1662, 0.9706], ["O", 0.8487, 0.7151, 0.7241], ["O", 0.1783, 0.9929, 0.6832], ["O", 0.1908, 0.3404, 0.5446], ["Hf", 0.5104, 0.1027, 0.8086], ["O", 0.2766, 0.4005, 0.6391], ["O", 0.6833, 0.3243, 0.5362], ["O", 0.575, 0.7365, 0.853], ["Hf", 0.7579, 0.0992, 0.6707], ["Hf", 0.6551, 0.0433, 0.5544], ["O", 0.5632, 0.9225, 0.5261], ["O", 0.8924, 0.4315, 0.8376], ["Hf", 0.4111, 0.1689, 0.9011], ["O", 0.5897, 0.4785, 0.6691], ["O", 0.8779, 0.654, 0.6486], ["Hf", 0.9023, 0.7273, 0.7834], ["Si", 0.5597, 0.7547, 0.6493], ["O", 0.8813, 0.981, 0.8752], ["O", 0.1284, 0.2113, 0.6305], ["Hf", 0.5287, 0.3629, 0.5535], ["Hf", 0.113, 0.8789, 0.7278], ["O", 0.753, 0.3214, 0.777], ["Hf", 0.4538, 0.3971, 0.6439], ["O", 0.5985, 0.3166, 0.6166]]}, "structure_after_r2scan": {"lattice_angstrom": [[12.219, 0.0, 0.0], [0.0, 12.219, 0.0], [0.0, 0.0, 32.007]], "sites_fractional": [["In", 0.0215, 0.0154, 0.4691], ["In", 0.2433, 0.2432, 0.5025], ["In", 0.973, 0.4864, 0.4828], ["In", 0.2416, 0.774, 0.4796], ["In", 0.5235, 0.0097, 0.4682], ["In", 0.7317, 0.2524, 0.4753], ["In", 0.4597, 0.458, 0.467], ["In", 0.7542, 0.7475, 0.4763], ["As", 0.1297, 0.3715, 0.441], ["As", 0.3661, 0.1299, 0.4369], ["As", 0.1302, 0.8788, 0.4219], ["As", 0.3598, 0.6282, 0.4345], ["As", 0.6144, 0.3671, 0.423], ["As", 0.8707, 0.1283, 0.4311], ["As", 0.6313, 0.8655, 0.426], ["As", 0.8671, 0.6116, 0.4288], ["In", 0.0046, 0.256, 0.3857], ["In", 0.2595, 0.0085, 0.3812], ["In", 0.9942, 0.7441, 0.3831], ["In", 0.2386, 0.495, 0.3847], ["In", 0.4881, 0.2369, 0.3809], ["In", 0.7545, 0.0007, 0.3812], ["In", 0.4937, 0.7429, 0.3825], ["In", 0.7447, 0.4941, 0.3799], ["As", 0.125, 0.125, 0.334], ["As", 0.375, 0.375, 0.334], ["As", 0.125, 0.625, 0.334], ["As", 0.375, 0.875, 0.334], ["As", 0.625, 0.125, 0.334], ["As", 0.875, 0.375, 0.334], ["As", 0.625, 0.625, 0.334], ["As", 0.875, 0.875, 0.334], ["In", 0.0, 0.0, 0.2863], ["In", 0.25, 0.25, 0.2863], ["In", 0.0, 0.5, 0.2863], ["In", 0.25, 0.75, 0.2863], ["In", 0.5, 0.0, 0.2863], ["In", 0.75, 0.25, 0.2863], ["In", 0.5, 0.5, 0.2863], ["In", 0.75, 0.75, 0.2863], ["As", 0.125, 0.375, 0.2386], ["As", 0.375, 0.125, 0.2386], ["As", 0.125, 0.875, 0.2386], ["As", 0.375, 0.625, 0.2386], ["As", 0.625, 0.375, 0.2386], ["As", 0.875, 0.125, 0.2386], ["As", 0.625, 0.875, 0.2386], ["As", 0.875, 0.625, 0.2386], ["In", 0.0, 0.25, 0.1909], ["In", 0.25, 0.0, 0.1909], ["In", 0.0, 0.75, 0.1909], ["In", 0.25, 0.5, 0.1909], ["In", 0.5, 0.25, 0.1909], ["In", 0.75, 0.0, 0.1909], ["In", 0.5, 0.75, 0.1909], ["In", 0.75, 0.5, 0.1909], ["As", 0.125, 0.125, 0.1432], ["As", 0.375, 0.375, 0.1432], ["As", 0.125, 0.625, 0.1432], ["As", 0.375, 0.875, 0.1432], ["As", 0.625, 0.125, 0.1432], ["As", 0.875, 0.375, 0.1432], ["As", 0.625, 0.625, 0.1432], ["As", 0.875, 0.875, 0.1432], ["In", 0.001, 0.9991, 0.0936], ["In", 0.2574, 0.2452, 0.098], ["In", 0.9934, 0.5065, 0.0952], ["In", 0.2487, 0.7583, 0.0925], ["In", 0.5005, 0.999, 0.0929], ["In", 0.753, 0.2476, 0.0956], ["In", 0.4954, 0.5054, 0.0972], ["In", 0.7433, 0.7544, 0.0922], ["As", 0.1258, 0.3697, 0.0557], ["As", 0.3786, 0.1345, 0.0448], ["As", 0.1416, 0.9019, 0.041], ["As", 0.3727, 0.624, 0.0479], ["As", 0.633, 0.3899, 0.0514], ["As", 0.8617, 0.1123, 0.0461], ["As", 0.618, 0.878, 0.0394], ["As", 0.8701, 0.6274, 0.0448], ["In", 0.0137, 0.2317, 0.0119], ["In", 0.2361, 0.0633, 0.9867], ["In", 0.0021, 0.7677, 0.0059], ["In", 0.2302, 0.4968, 0.0053], ["In", 0.5144, 0.2671, 0.0044], ["In", 0.7565, 0.9826, 0.9864], ["In", 0.5062, 0.725, 0.9953], ["In", 0.7356, 0.5127, 0.9941], ["O", 0.1019, 0.411, 0.7435], ["O", 0.9384, 0.5635, 0.7606], ["O", 0.8481, 0.8064, 0.6238], ["O", 0.7931, 0.9794, 0.5552], ["Hf", 0.03, 0.4625, 0.8011], ["Hf", 0.1302, 0.7271, 0.8421], ["O", 0.5492, 0.0881, 0.8781], ["O", 0.1005, 0.5756, 0.6786], ["Hf", 0.0004, 0.9673, 0.8337], ["O", 0.7054, 0.6941, 0.535], ["O", 0.2809, 0.9184, 0.602], ["O", 0.6103, 0.0388, 0.7688], ["O", 0.0717, 0.8328, 0.7962], ["O", 0.9445, 0.2461, 0.8857], ["O", 0.2465, 0.2809, 0.7167], ["O", 0.3966, 0.4665, 0.7044], ["O", 0.6957, 0.9175, 0.8319], ["O", 0.473, 0.4994, 0.5919], ["O", 0.7367, 0.2968, 0.8786], ["O", 0.3821, 0.0679, 0.6573], ["O", 0.7527, 0.1175, 0.9398], ["O", 0.9694, 0.2981, 0.781], ["Hf", 0.238, 0.2724, 0.6006], ["Hf", 0.2645, 0.0567, 0.8026], ["Hf", 0.0478, 0.0757, 0.6608], ["O", 0.9422, 0.5188, 0.914], ["Hf", 0.5194, 0.5664, 0.7215], ["O", 0.4918, 0.0429, 0.5841], ["Hf", 0.9142, 0.9233, 0.5867], ["O", 0.9949, 0.201, 0.7036], ["O", 0.2086, 0.2253, 0.8013], ["Hf", 0.7815, 0.0303, 0.7822], ["O", 0.2956, 0.7339, 0.8212], ["O", 0.4477, 0.3243, 0.8709], ["O", 0.8974, 0.8941, 0.9748], ["O", 0.3259, 0.5071, 0.8545], ["Hf", 0.5058, 0.1507, 0.6339], ["O", 0.5208, 0.6922, 0.6831], ["O", 0.4635, 0.7263, 0.931], ["O", 0.5827, 0.8199, 0.7726], ["O", 0.7062, 0.5135, 0.5851], ["O", 0.6367, 0.1178, 0.4996], ["O", 0.2452, 0.5963, 0.7321], ["Hf", 0.2892, 0.3325, 0.8442], ["O", 0.0234, 0.835, 0.8743], ["Hf", 0.583, 0.9372, 0.7213], ["O", 0.8714, 0.0222, 0.6433], ["O", 0.4676, 0.8418, 0.6287], ["O", 0.4282, 0.8852, 0.7174], ["O", 0.7556, 0.9552, 0.7212], ["O", 0.7184, 0.1314, 0.8295], ["O", 0.5138, 0.2681, 0.9416], ["O", 0.7113, 0.9009, 0.9264], ["Hf", 0.4044, 0.2752, 0.7412], ["O", 0.3518, 0.0651, 0.9422], ["O", 0.9509, 0.3126, 0.9614], ["Hf", 0.7078, 0.0235, 0.885], ["O", 0.0369, 0.918, 0.5301], ["O", 0.6066, 0.4608, 0.7529], ["O", 0.1523, 0.0159, 0.8441], ["Hf", 0.5616, 0.6221, 0.5612], ["O", 0.7531, 0.2704, 0.6765], ["O", 0.8869, 0.9003, 0.7875], ["O", 0.1378, 0.0979, 0.5045], ["O", 0.5897, 0.0727, 0.6839], ["O", 0.149, 0.5834, 0.8073], ["O", 0.1901, 0.66, 0.8971], ["Hf", 0.225, 0.4434, 0.7011], ["Hf", 0.8598, 0.2904, 0.7286], ["O", 0.5433, 0.2665, 0.7819], ["O", 0.4384, 0.6491, 0.7682], ["Hf", 0.8524, 0.2561, 0.8327], ["O", 0.6574, 0.8507, 0.6701], ["O", 0.3312, 0.5277, 0.9555], ["O", 0.9846, 0.7231, 0.943], ["O", 0.8454, 0.3497, 0.6052], ["Hf", 0.8135, 0.6575, 0.5854], ["Hf", 0.0789, 0.5879, 0.9358], ["O", 0.4255, 0.9621, 0.8137], ["O", 0.096, 0.7112, 0.5052], ["O", 0.7634, 0.7183, 0.8024], ["Hf", 0.8857, 0.8378, 0.9147], ["O", 0.0572, 0.7285, 0.731], ["Si", 0.6582, 0.7955, 0.8151], ["Hf", 0.4219, 0.8849, 0.566], ["Hf", 0.8047, 0.4063, 0.5524], ["O", 0.4465, 0.7287, 0.5514], ["O", 0.7985, 0.1415, 0.7341], ["O", 0.8684, 0.3524, 0.497], ["O", 0.9316, 0.7631, 0.5585], ["O", 0.7101, 0.3805, 0.9541], ["O", 0.6713, 0.1189, 0.6126], ["O", 0.2924, 0.8986, 0.5226], ["O", 0.5558, 0.504, 0.5177], ["Hf", 0.1841, 0.0024, 0.557], ["O", 0.9845, 0.9272, 0.699], ["O", 0.1223, 0.0611, 0.7593], ["O", 0.1228, 0.3832, 0.8524], ["Hf", 0.3252, 0.9233, 0.6638], ["Hf", 0.5918, 0.3921, 0.8924], ["O", 0.6457, 0.6439, 0.9705], ["O", 0.3386, 0.4035, 0.7819], ["O", 0.4697, 0.2681, 0.6837], ["Hf", 0.3124, 0.5681, 0.7966], ["Si", 0.1604, 0.6742, 0.7068], ["O", 0.2516, 0.2565, 0.9], ["O", 0.9168, 0.1057, 0.8109], ["O", 0.367, 0.1528, 0.842], ["Hf", 0.7377, 0.4205, 0.6451], ["O", 0.8508, 0.4382, 0.6979], ["O", 0.058, 0.9994, 0.6026], ["Hf", 0.9319, 0.5794, 0.697], ["O", 0.8943, 0.5466, 0.5434], ["Hf", 0.8402, 0.8592, 0.6834], ["O", 0.1344, 0.4318, 0.9461], ["Hf", 0.0938, 0.2998, 0.9149], ["Si", 0.9969, 0.7926, 0.5153], ["Hf", 0.1107, 0.2314, 0.7515], ["O", 0.27, 0.135, 0.5646], ["O", 0.9714, 0.6506, 0.8341], ["O", 0.3922, 0.1282, 0.7622], ["O", 0.1155, 0.6213, 0.9948], ["O", 0.2188, 0.7852, 0.6903], ["Hf", 0.3615, 0.6044, 0.9069], ["O", 0.7904, 0.7159, 0.8936], ["Si", 0.6311, 0.3694, 0.7877], ["Hf", 0.4018, 0.8246, 0.7816], ["O", 0.264, 0.9066, 0.7669], ["Hf", 0.851, 0.5663, 0.8694], ["O", 0.9084, 0.8234, 0.4797], ["O", 0.512, 0.5375, 0.9013], ["O", 0.4133, 0.2776, 0.5999], ["Hf", 0.6227, 0.668, 0.9061], ["O", 0.6363, 0.7041, 0.6112], ["O", 0.7066, 0.5281, 0.8928], ["O", 0.4089, 0.3327, 0.51], ["Hf", 0.8155, 0.2682, 0.932], ["O", 0.6149, 0.4224, 0.8321], ["O", 0.1208, 0.1758, 0.9647], ["O", 0.8522, 0.7205, 0.7156], ["O", 0.1806, 0.9944, 0.6828], ["O", 0.181, 0.3381, 0.5511], ["Hf", 0.5201, 0.1089, 0.8136], ["O", 0.274, 0.403, 0.6429], ["O", 0.6696, 0.3143, 0.535], ["O", 0.5827, 0.737, 0.85], ["Hf", 0.7451, 0.1092, 0.6713], ["Hf", 0.6436, 0.0444, 0.555], ["O", 0.5512, 0.9237, 0.5259], ["O", 0.8908, 0.4327, 0.8343], ["Hf", 0.4127, 0.1729, 0.9043], ["O", 0.5948, 0.4882, 0.6703], ["O", 0.8498, 0.5842, 0.6412], ["Hf", 0.9171, 0.7315, 0.78], ["Si", 0.5705, 0.7691, 0.6473], ["O", 0.8756, 0.9822, 0.8793], ["O", 0.126, 0.1952, 0.6337], ["Hf", 0.5222, 0.3656, 0.556], ["Hf", 0.122, 0.8998, 0.7342], ["O", 0.7559, 0.3221, 0.7799], ["Hf", 0.4593, 0.4059, 0.6461], ["O", 0.5972, 0.3309, 0.6172]]}, "definitions": "The barrier for holes is the channel's valence edge less the insulator's, and that for electrons is the insulator's conduction edge less the channel's. By our own rule, the glass's valence edge passes over one filled level for every 20 anions, which in oxides usually puts it 0.2 to 0.7 eV under the highest, and with nitrogen can put it further. Its conduction edge passes over up to as many empty levels that are spread over fewer than ten atoms.", "run_times": ["r²SCAN and HSE06 on the channel's crystal in our DFT code (8 atoms): 52 s on 16 vCPUs (AMD EPYC).", "melt, quench and vibrations of the glass with PET-MAD, 6 runs (99 atoms): 1,576 to 2,757 s each on 4 vCPUs (AMD EPYC).", "r²SCAN relaxation of the glass in our DFT code, 6 runs (99 atoms): 158 to 299 s each on 16 vCPUs (AMD EPYC, Intel Xeon).", "levels of the glass in our DFT code, once with HSE06 and twice with dielectric-dependent PBE0, 6 runs (99 atoms): 419 to 753 s each on 16 vCPUs (AMD EPYC, Intel Xeon).", "melt and quench of the insulator on the channel with PET-MAD, 10 runs (250 atoms): 681 to 1,716 s each on 16 vCPUs (AMD EPYC, Intel Xeon).", "r²SCAN relaxation of the stack in our DFT code, 10 runs (250 atoms): 409 to 1,880 s each on 16 vCPUs (AMD EPYC, Intel Xeon)."]}